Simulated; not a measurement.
{"formula": "Ba6Au2NS", "space_group": "P2_1/c", "property": "electric field gradients and quadrupole couplings", "method": {"name": "r²SCAN+rVV10", "program": "dft", "known_error": "These runs use's own PAW data, which differ from the ground state's."}, "notes": ["The gradients are for atoms at rest. Vzz is the tensor's principal value of largest size. A coupling is the size of eQVzz/h, for the isotope's tabulated quadrupole moment Q (Stone, IAEA, INDC(NDS)-0833, 2021). A site's number counts its element's sites in the structure's order.", "Spin–orbit coupling is left out, which can move the gradients at and beside Au. In our tests it moved some heavy elements' by next to nothing, and Bi's in Bi₂Se₃ by over half.", "At Ba1, Ba2, Ba3, N and S, a coarser mesh of k-points may change the gradient by up to a quarter, or by 0.04 × 10²¹ V/m² where it is small."], "caution": "Some of these results are doubtful; see the notes after them.", "values": {"sites": {"Ba1": {"Vzz_1e21_V_per_m2": -21.0, "asymmetry": 0.35, "isotope": "137Ba", "quadrupole_coupling_size_MHz": 120, "highest_NQR_line_MHz": 61.0}, "Ba2": {"Vzz_1e21_V_per_m2": -20.4, "asymmetry": 0.15, "isotope": "137Ba", "quadrupole_coupling_size_MHz": 116, "highest_NQR_line_MHz": 58.4}, "Ba3": {"Vzz_1e21_V_per_m2": -21.2, "asymmetry": 0.15, "isotope": "137Ba", "quadrupole_coupling_size_MHz": 121, "highest_NQR_line_MHz": 60.8}, "Au": {"Vzz_1e21_V_per_m2": -15.7, "asymmetry": 0.97, "Vzz_axis": "at 78° to its shortest bond (to Ba)", "isotope": "197Au", "quadrupole_coupling_size_MHz": 208, "highest_NQR_line_MHz": 119}, "N": {"Vzz_1e21_V_per_m2": -0.79, "asymmetry": 0.81, "isotope": "14N", "quadrupole_coupling_size_MHz": 0.391, "highest_NQR_line_MHz": 0.373}, "S": {"Vzz_1e21_V_per_m2": -0.69, "asymmetry": 0.63, "isotope": "33S", "quadrupole_coupling_size_MHz": 1.16, "highest_NQR_line_MHz": 0.617}}}, "structure": {"cell": {"a": 7.645, "b": 8.23, "c": 13.32, "beta": 123.97}, "sites": [["Ba", "4e", 0.1248, 0.0387, 0.2335], ["Ba", "4e", 0.2289, 0.7073, 0.0602], ["Ba", "4e", 0.3493, 0.1766, 0.0529], ["Au", "4e", 0.2912, 0.0865, 0.753], ["N", "2a", 0, 0, 0], ["S", "2d", 0.5, 0, 0.5]], "relaxed_in": "r²SCAN+rVV10", "starting_structure": "a calculated one from the Alexandria database"}, "ground_state": {"method": "r²SCAN+rVV10", "program": "dft", "energy_above_hull_meV_per_atom": 70, "magnetic_order": "none", "kind_of_order_is_decided_in_this_method": false}, "notes_on_the_results": {"notes": ["By Löwdin's projections in the DFT code, Au's d orbitals hold 9.70 electrons, and dxy + dx²−y² − (dxz + dyz)/2 − dz² is 0.00, with z along the axis of Vzz. These counts move charge from anions to cations, so they compare only between sites with like neighbours, and to about 0.03 electron. A positive imbalance makes Vzz more positive, but uneven p orbitals, which aren't counted, often outweigh it.", "The gradient at Au is less sure than the known error says. Those of linear gold(I) were 11 to 38% too small, and those of square-planar gold(III) up to 1.9 mm/s off, most of all where the measured one is near zero.", "Where the asymmetry is near 1, Vzz's sign and axis say little."]}, "run_times": {"this_property": ["r²SCAN+rVV10 single point with electric field gradients (20 atoms, 294 k-points): 68 s on 16 vCPUs (Intel Xeon).", "r²SCAN+rVV10 single point with electric field gradients on a coarser k-mesh as a check (20 atoms, 140 k-points): 3.7 min on 4 vCPUs (Intel Xeon).", "r²SCAN+rVV10 single point (20 atoms, 140 k-points): 28 s on 16 vCPUs (AMD EPYC).", "Together these used 40 vCPU-minutes."]}}